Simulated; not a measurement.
{"formula": "Ba4PbZr3O12", "space_group": "Im-3m", "property": "refractive index and optical absorption", "method": {"name": "r²SCAN by independent particles, moved to HSE06's gap, without excitons, local fields, phonons or spin–orbit coupling", "program": "dft", "known_error": "In our tests on 54 crystals with direct gaps over 1.2 eV, it missed the refractive index measured below the gap by 3% on average, while Abbe numbers were about a quarter too high, and absorption near the edge was often only half the measured."}, "notes": ["If p, d or f levels of Pb form a band edge, spin–orbit coupling mixes them, which can brighten a weak or forbidden transition, though not one that parity forbids.", "The onsets share the error of HSE06's gap. In our tests on 150 semiconductors to which it gave 1 to 4 eV, HSE06 missed the measured gap by 0.3 eV on average, and was up to about 1 eV too narrow in ionic ones.", "The remaining notes are on the crystal's structure and ground state.", "The gap in r²SCAN is typically 20 to 30% too narrow, by our tests."], "structure": {"cell": {"a": 8.445}, "sites": [["Ba", "8c", 0.25, 0.25, 0.25], ["Pb", "2a", 0, 0, 0], ["Zr", "6b", 0, 0.5, 0.5], ["O", "12d", 0.25, 0, 0.5], ["O", "12e", 0.2546, 0, 0]], "relaxed_in": "r²SCAN", "starting_structure": "a calculated one from the Alexandria database"}, "values": {"refractive_index_at_long_wavelengths": 2.05, "electronic_permittivity": 4.21, "refractive_index_at_589_nm": 2.1, "abbe_number": 32, "onset_of_direct_absorption_at_1_per_μm_eV": 4.45, "onset_above_band_gap_eV": 0.62, "onset_of_direct_absorption_at_10_per_μm_eV": 4.99, "direct_absorption_at_589_nm_per_μm": 0, "efficiency_of_an_ideal_solar_cell_0.5_μm_thick_by_direct_absorption_percent": 0.0}, "ground_state": {"method": "r²SCAN", "program": "dft", "energy_above_hull_meV_per_atom": 1, "magnetic_order": "none"}, "notes_on_the_results": {"notes": ["Every transition is moved up by 1.02 eV, which makes the least direct gap 3.88 eV, as in HSE06. The band gap in HSE06 is 3.83 eV, and without phonons nothing is absorbed between the two. The calculated cell is nearly 4 copies of a smaller one, whose bands it folds together, so the least direct gap here may be an indirect gap of that smaller cell.", "The transition across r²SCAN's least direct gap, at Γ in this cell's folded zone, is forbidden or nearly so: its Kane energy 2|p|²/m is under 0.01 eV. The first transition at that point whose mean Kane energy is 1 eV or more lies 1.08 eV higher.", "Direct absorption that is under 1 per μm, but can still matter in a thick piece, begins at the least direct gap of 3.88 eV.", "Up to 11 eV, the mean ε₂, smoothed by 0.1 eV, has peaks of 2.1 at 5.2 eV, 5.5 at 7.0 eV, 7.1 at 7.6 eV and 5.1 at 9.5 eV."]}, "run_times": {"this_property": ["HSE06 single point (20 atoms, 32 k-points): 35 s on 16 vCPUs (Intel Xeon).", "r²SCAN single point with independent-particle optics (20 atoms, 4×4×4 k-mesh, 180 bands, k·p interpolation between the k-points): 60 s on 4 vCPUs (Intel Xeon).", "r²SCAN single point with independent-particle optics (20 atoms, 4×4×4 k-mesh, 1 k-point for the optics, 68 empty bands): 18 s on 4 vCPUs (Intel Xeon).", "Together these used 15 vCPU-minutes."]}}